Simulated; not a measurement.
{"formula": "Fr2ZnS2", "space_group": "Ibam", "property": "band gap under pressure", "method": {"name": "r²SCAN+rVV10, from cells of slightly less and more volume with the shape and atoms relaxed, at 0 K", "program": "dft", "known_error": "In our tests of r²SCAN on nine mostly stiff crystals without moments, the gap's dE/d ln V was on average 1.0 eV from the measured one and its dE/dP 7 meV per GPa, though a soft crystal's error per GPa can be many times that."}, "notes": ["The slopes leave out spin–orbit coupling, which can change them.", "The remaining notes are on the crystal's structure and ground state.", "Nearly all the compounds of Fr from which the hull is built are copies of like elements' compounds, so a missing competing phase is likelier than usual.", "The gap in r²SCAN+rVV10 is typically 20 to 30% too narrow, by our tests."], "structure": {"cell": {"a": 7.29, "b": 14.08, "c": 6.403}, "sites": [["Fr", "8j", 0.1685, 0.3493, 0], ["Zn", "4a", 0, 0, 0.25], ["S", "8j", 0.1686, 0.0904, 0]], "relaxed_in": "r²SCAN+rVV10", "starting_structure": "a guess, made by putting other elements into another crystal's structure, with its cell estimated from like compounds, by learned potentials and a fit to DFT's volumes"}, "values": {"gap_slope_with_pressure_meV_per_GPa": 157, "gap_slope_with_log_volume_eV": -3.84, "least_direct_gap_slope_with_log_volume_eV": -4.27, "hydrostatic_bulk_modulus_GPa": 24.4}, "ground_state": {"method": "r²SCAN+rVV10", "program": "dft", "energy_above_hull_meV_per_atom": 0, "band_gap_eV": 2.65, "band_gap_with_spin_orbit_eV": 2.65, "magnetic_order": "none"}, "notes_on_the_results": {"notes": ["With 2% less and more volume (steps of 0.02 in ln V), and the shape and atoms relaxed, the pressure changes by +0.52 and −0.45 GPa, which is a bulk modulus of 24.4 GPa. Each 1% of volume changes a by 0.48%, b by 0.32% and c by 0.20%.", "The r²SCAN+rVV10 gap changes by +78 meV when squeezed and by −75 meV when stretched, so dE/d ln V is −3.84 eV and dE/dP is 157.4 meV per GPa.", "The least direct gap changes by +87 meV when squeezed and by −84 meV when stretched, so its dE/d ln V is −4.27 eV and its dE/dP is 175.4 meV per GPa."]}, "run_times": {"this_property": ["r²SCAN+rVV10 relaxation in a fixed cell, 8 runs (10 atoms, 135 k-points): from 25 s to 61 s (both of those: 3 steps) on 16 vCPUs, summing to 5.6 min.", "r²SCAN+rVV10 single point with band energies, 3 runs (10 atoms, 32 k-points): from 21 s to 22 s (both of those: bands at 39 k-points) on 4 vCPUs (AMD EPYC), summing to 64 s.", "Together these used 94 vCPU-minutes."]}}